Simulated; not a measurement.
{"formula": "Cs3Sc2PuS6", "space_group": "C2/m", "property": "band gap", "method": {"name": "HSE06, without phonons or spin–orbit coupling", "program": "dft", "known_error": "We have no test on such magnets, and in our tests on four magnetic dioxides of actinides HSE06 missed the measured gap by 0.3 eV on average."}, "notes": ["Whether the gap is direct is judged in the zone of the magnetic cell, which is twice as large as the crystal's primitive cell and folds its bands.", "Spin–orbit coupling, which is left out, splits a partly filled f shell, and may change this gap markedly.", "The remaining notes are on the crystal's structure and ground state.", "A partly filled 5f shell has several states in r²SCAN, and a calculation can end in one that is up to 0.1 eV per atom above the lowest, with another gap and another ranking of the magnetic orders.", "r²SCAN puts the filled 5f levels of plutonium too high and the empty ones too low, so the real gap may be much wider than r²SCAN's.", "r²SCAN+rVV10 can choose the wrong magnetic order, or give one to a crystal that really has none."], "caution": "The crystal's structure or ground state is in some doubt; see the notes after the results.", "structure": {"cell": {"a": 6.863, "b": 11.886, "c": 8.275, "beta": 106.03}, "sites": [["Cs", "2a", 0, 0, 0], ["Cs", "4g", 0, 0.3356, 0], ["Sc", "4h", 0, 0.1668, 0.5], ["Pu", "2d", 0, 0.5, 0.5], ["S", "4i", 0.208, 0, 0.6763], ["S", "8j", 0.2348, 0.3246, 0.6777]], "relaxed_in": "r²SCAN+rVV10", "starting_structure": "a calculated one from the Alexandria database"}, "values": {"band_gap_eV": 2.23, "gap_type": "indirect", "least_direct_gap_eV": 2.28, "band_gap_with_spin_orbit_eV": null}, "ground_state": {"method": "r²SCAN+rVV10", "program": "dft", "energy_above_hull_meV_per_atom": 12, "band_gap_eV": 0.86, "band_gap_with_spin_orbit_eV": 0.6, "magnetic_order": "antiferromagnetic", "kind_of_order_is_decided_in_this_method": false}, "notes_on_the_results": {"notes": ["HSE06 with spin–orbit coupling isn't set up here for magnets. The change that the coupling makes in r²SCAN+rVV10 would leave a gap of 1.97 eV, but what it does to this partly filled shell there needn't hold in HSE06.", "The remaining notes are on the crystal's structure and ground state.", "The ground state's moments on plutonium are the spins alone, without the orbital moments that spin–orbit coupling brings. The real moments on plutonium, and their order, may be quite different, or they may vanish.", "The magnetic order is undecided, since the lowest states are too close to rank with confidence.", "The gap depends on the order: in r²SCAN+rVV10 and on the same k-points, another state, with a net moment of 5.0 μB per formula unit, has a gap that is 0.08 eV narrower.", "In its magnetic order, a distortion strains the crystal by up to 0.2%, which is averaged out in the structure that is given."]}, "run_times": {"this_property": ["HSE06 single point with band energies, 2 runs (24 atoms, 18 k-points, bands at 6 k-points, spin-polarised): 34 to 47 min each on 32 vCPUs (Intel Xeon).", "PBEsol+U single point, 2 runs (24 atoms, 6 k-points, spin-polarised): 26 to 78 s each on 4 vCPUs (Intel Xeon).", "PBEsol+U search for the lowest filling of the orbitals (24 atoms, 6 k-points, spin-polarised, light settings): 3.9 min on 4 vCPUs (AMD EPYC).", "Together these used 44 vCPU-hours."]}}